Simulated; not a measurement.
{"formula": "ZnS", "space_group": "P3m1", "property": "Pockels effect", "method": {"name": "r²SCAN perturbation theory for χ⁽²⁾, the Raman tensors, the Born charges and the vibrations at Γ, in a clamped cell at 0 K and at low optical frequency", "program": "The DFT code, with our own scripts for combining those by Veithen, Gonze and Ghosez's formula", "known_error": "In our tests on ten bulk crystals with gaps over 1.5 eV in r²SCAN, a main entry was typically 16% from the measured one and 0.6 to 1.3 times it, but three or four times off against films of AlN and GaN, and other entries were rougher."}, "notes": ["r is in Voigt's notation, with x along a and z along c. Symmetry gives the entries that aren't listed, and all change sign in the inverted crystal.", "Each largest value is over all polarisations of the light and directions of the field. The field's sense, which isn't given, is the one that makes r positive, and its parts' signs follow that.", "A field E changes the refractive index n by −n³rE/2.", "The remaining notes are on the crystal's structure and ground state.", "The gap in r²SCAN is typically 20 to 30% too narrow, by our tests."], "values": {"largest_r_pm_per_V": 2.06, "largest_n3r_pm_per_V": 26.1, "largest_n3r_over_the_permittivity_along_the_field_pm_per_V": 3.05, "of_the_largest_r": {"light_polarised": "along c", "field": "along c", "electrons_part_pm_per_V": 1.55, "ions_part_pm_per_V": 0.51, "clamped_permittivity_along_the_field": 8.58, "vibrations_that_give_most": [{"frequency_cm-1": 273, "part_pm_per_V": 0.51, "kinetic_energy": "67% on S and 33% on Zn"}]}, "r_pm_per_V": {"r33": -2.06, "r22": 1.11, "r13": 1.0, "r51": 1.0}, "electrons_parts_pm_per_V": {"r33": -1.55, "r22": 0.83, "r13": 0.73, "r51": 0.73}, "ions_parts_pm_per_V": {"r33": -0.51, "r22": 0.28, "r13": 0.27, "r51": 0.27}, "refractive_indices_for_light_polarised": {"across c": 2.326, "along c": 2.332}}, "measured": ["Measured on ZnS (wurtzite, P63mc): refractive index 2.356 (at 589 nm, in the basal plane).", "Measured on ZnS (wurtzite, P63mc): refractive index 2.35 (single crystal, at 671 nm, along c, artificial crystals, microscope).", "Measured on ZnS (wurtzite, P63mc): refractive index 2.25 (at 5000 nm, in the basal plane).", "Measured on ZnS (P63mc): refractive index 2.356 (single crystal, at 633 nm, along c, uniaxial crystal).", "Measured on ZnS (wurtzite, P63mc): refractive index 2.36 (at 589 nm, in the basal plane).", "Measured on ZnS (P63mc): refractive index 2.368 (single crystal, at 600 nm, along c, uniaxial crystal)."], "structure": {"cell": {"a": 3.81, "c": 24.91}, "sites": [["Zn", "1a", 0, 0, 0], ["Zn", "1a", 0, 0, 0.2504], ["Zn", "1a", 0, 0, 0.6253], ["Zn", "1b", "1/3", "2/3", 0.1251], ["Zn", "1b", "1/3", "2/3", 0.3755], ["Zn", "1b", "1/3", "2/3", 0.7502], ["Zn", "1c", "2/3", "1/3", 0.5004], ["Zn", "1c", "2/3", "1/3", 0.8751], ["S", "1a", 0, 0, 0.0937], ["S", "1a", 0, 0, 0.3442], ["S", "1a", 0, 0, 0.719], ["S", "1b", "1/3", "2/3", 0.2189], ["S", "1b", "1/3", "2/3", 0.4691], ["S", "1b", "1/3", "2/3", 0.8439], ["S", "1c", "2/3", "1/3", 0.594], ["S", "1c", "2/3", "1/3", 0.9688]], "relaxed_in": "r²SCAN", "starting_structure": "a calculated one from the Materials Project"}, "ground_state": {"method": "r²SCAN", "program": "dft", "energy_above_hull_meV_per_atom": 0, "magnetic_order": "none"}, "notes_on_the_results": {"notes": ["The electrons' response keeps r²SCAN's own gap, which is about 2.7 eV on its k-mesh, though a mesh can miss the band edges. The cell is clamped, as above its acoustic resonances, so the part that a piezoelectric strain adds is left out.", "The product n³r is largest for about the same light and field as r.", "The ratio of n³r to the clamped permittivity along the field is largest for about the same light and field as r."]}, "run_times": {"this_property": ["r²SCAN DFPT Raman tensors and χ⁽²⁾ with their ground state (16 atoms, 36 k-points, 162-point k-mesh for the density and further k-points of its own for the field's response): 3.6 min on 16 vCPUs (AMD EPYC).", "r²SCAN DFPT Γ-point phonons, permittivity and Born charges with their ground state (16 atoms, 98 k-points, further k-points of its own for the field's response): 89 s on 16 vCPUs (AMD EPYC).", "Together these used 82 vCPU-minutes."]}}